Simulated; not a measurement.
{"formula": "Fr5NbS4Cl2", "space_group": "Amm2", "property": "electric field gradients and quadrupole couplings", "method": {"name": "r²SCAN+rVV10", "program": "dft", "known_error": "In our tests on 74 crystals, 83 quadrupole couplings of various elements lay typically 10% from the measured ones, and within 25% four times in five, though small ones can be far off."}, "notes": ["The gradients are for atoms at rest. Vzz is the tensor's principal value of largest size. A coupling is the size of eQVzz/h, for the isotope's tabulated quadrupole moment Q (Stone, IAEA, INDC(NDS)-0833, 2021). A site's number counts its element's sites in the structure's order.", "We haven't compared a gradient at Fr1 and Fr2 with measurement, so the known error doesn't cover it.", "The values leave out spin–orbit coupling.", "The remaining notes are on the crystal's structure and ground state.", "Nearly all the compounds of Fr from which the hull is built are copies of like elements' compounds, so a missing competing phase is likelier than usual.", "The gap in r²SCAN+rVV10 is typically 20 to 30% too narrow, by our tests."], "caution": "Some of these results are doubtful; see the notes after them.", "values": {"sites": {"Fr1": {"Vzz_1e21_V_per_m2": -10.2, "asymmetry": 0.91}, "Fr2": {"Vzz_1e21_V_per_m2": 20.4, "asymmetry": 0.66}, "Nb": {"Vzz_1e21_V_per_m2": 1.15, "asymmetry": 0.07, "isotope": "93Nb", "quadrupole_coupling_size_MHz": 8.87, "highest_NQR_line_MHz": 1.48}, "S1": {"Vzz_1e21_V_per_m2": -0.64, "asymmetry": 0.01, "isotope": "33S", "quadrupole_coupling_size_MHz": 1.08, "highest_NQR_line_MHz": 0.539}, "S2": {"Vzz_1e21_V_per_m2": -0.54, "asymmetry": 0.23, "isotope": "33S", "quadrupole_coupling_size_MHz": 0.9, "highest_NQR_line_MHz": 0.454}, "Cl": {"Vzz_1e21_V_per_m2": -1.28, "asymmetry": 0.1, "Vzz_axis": "along c", "isotope": "35Cl", "quadrupole_coupling_size_MHz": 2.54, "highest_NQR_line_MHz": 1.27}}}, "structure": {"cell": {"a": 10.5, "b": 11.52, "c": 8.195}, "sites": [["Fr", "2a", 0, 0, 0], ["Fr", "8f", 0.2621, 0.1854, 0.4845], ["Nb", "2b", 0.5, 0, 0.9612], ["S", "4c", 0.3205, 0, 0.1198], ["S", "4e", 0.5, 0.1582, 0.7947], ["Cl", "4d", 0, 0.2387, 0.7366]], "relaxed_in": "r²SCAN+rVV10", "starting_structure": "a guess, made by putting other elements into another crystal's structure, with its cell estimated from like compounds, by learned potentials and a fit to DFT's volumes"}, "ground_state": {"method": "r²SCAN+rVV10", "program": "dft", "energy_above_hull_meV_per_atom": 74, "magnetic_order": "none"}, "notes_on_the_results": {"notes": ["Among the atoms of Cl, Vzz lies along 2 different directions.", "By Löwdin's projections, Cl's p orbital along the axis of Vzz holds 1.94 electrons, and the two across it 1.94 each on average. These counts move charge from anions to cations, so they compare only between sites with like neighbours, and to about 0.03 electron. In our tests an imbalance of under 0.2 electron followed the gradient poorly.", "Where the asymmetry is near 1, Vzz's sign and axis say little."]}, "run_times": {"this_property": ["r²SCAN+rVV10 single point with electric field gradients (12 atoms, 96 k-points): 97 s on 4 vCPUs (Intel Xeon).", "r²SCAN+rVV10 single point (12 atoms, 96 k-points): 2.0 min on 4 vCPUs (Intel Xeon).", "Together these used 15 vCPU-minutes."]}}